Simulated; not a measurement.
{"property": "how strain changes a point defect's energies", "host": "fcc Cu", "formula": "Cu", "defect": "Li on a site of Cu", "symbol": "Li_Cu", "method": "Plane-wave PAW DFT, in a supercell of 108 sites with 6×6×6 k-points, Methfessel–Paxton smearing of 0.2 eV and the defect's own symmetry, at 0 K and without vibrations, dispersion or spin–orbit coupling. It started on that site and was rattled and relaxed, and no other site was searched. PBEsol relaxed the atoms to 0.005 eV/Å without strain, and to 0.01 at each strain of the series. r²SCAN and RPBE each moved the atoms again, without strain. Each method has its own lattice and elastic constants, and its cutoff's middle is 390 eV in PBEsol, 450 eV in r²SCAN and 390 eV in RPBE. Each relaxed cell was searched for lower electronic states of that symmetry. A strained one starts from the unstrained structure and magnetic order, so another form may come lower under strain. Dipoles come from the stress less the perfect supercell's, averaged over the defect's own symmetry.", "known_error": "On about 4×4×4 k-points the main method (PBEsol, or RPBE in Fe, Co and Ni) missed 63 measured volumes of solutes and vacancies in elemental metals by just over 25% of their mean size on average, with every clear sign right, which narrowly fails a mark that was set beforehand. It was worst in iron and for both vacancies that were checked, whose contractions came out about twice the measured ones. No compound was checked. The series' departures from straight lines depend on the k-mesh, and are unsure.", "definitions": "Strain and stress are positive in tension. The conventional cell's a lies along x and its b in the plane of x and y, and tensors are listed as xx, yy, zz, yz, xz and xy. The elastic dipole is minus the formation energy's slope in the strain, with the atoms' chemical potentials fixed. The relaxation volume is that energy's slope in the pressure, where 1 Å³ is 6.24 meV/GPa. It's the crystal's change of volume at a fixed number of sites. An atom's listed neighbours are only its nearest, and may leave out bonds that are over about a tenth longer. Under biaxial strain the crystal is a film on the named plane with a free face, and under uniaxial stress a bar along the named direction with free sides, both by linear elasticity.", "notes": [], "host_crystal": {"space_group": "Fm-3m", "a_b_c_Å": {"PBEsol": [3.563, 3.563, 3.563], "r²SCAN": [3.576, 3.576, 3.576], "RPBE": [3.673, 3.673, 3.673]}, "volume_per_atom_Å3": {"PBEsol": 11.31, "r²SCAN": 11.43, "RPBE": 12.39}, "bulk_modulus_GPa": {"PBEsol": 168, "r²SCAN": 163, "RPBE": 124}, "elastic_constants_in_PBEsol_GPa": {"C11": 210, "C12": 148, "C44": 93}}, "structure_in_PBEsol": {"point_group_within_0.04_Å": "m-3m", "in_words": "One Li has 12 Cu at 2.53 Å, and lies on a site of Cu, which in the perfect crystal has 12 neighbours at a mean 2.52 Å.", "nearest_atoms_Å": ["Li 0.00 0.00 0.00", "Cu 1.79 1.79 0.00", "Cu 1.79 0.00 1.79", "Cu 1.79 0.00 -1.79", "Cu -1.79 1.79 0.00", "Cu -1.79 -1.79 0.00", "Cu 0.00 -1.79 -1.79", "Cu -1.79 0.00 1.79", "Cu 0.00 1.79 1.79", "Cu 0.00 -1.79 1.79", "Cu 1.79 -1.79 0.00", "Cu -1.79 0.00 -1.79", "Cu 0.00 1.79 -1.79"]}, "Bader_charges_and_volumes_in_PBEsol": "Li +0.82 e and 3.0 Å³", "elastic_dipole_eV": {"PBEsol": [0.3, 0.3, 0.3, 0.0, 0.0, 0.0], "r²SCAN": [0.4, 0.4, 0.4, 0.0, 0.0, 0.0], "RPBE": [0.5, 0.5, 0.5, 0.0, 0.0, 0.0]}, "relaxation_volume_Å3": {"PBEsol": 0.3, "r²SCAN": 0.4, "RPBE": 0.6}, "slopes_of_the_formation_energy": {"meV_per_%_of_biaxial_strain": {"(1 1 1)": {"PBEsol": -4, "r²SCAN": -5, "RPBE": -7}}, "meV_per_%_of_strain_under_uniaxial_stress": {"[1 0 0]": {"PBEsol": -1, "r²SCAN": -1, "RPBE": -1}}}, "agreement_of_the_methods": "Each of the defect's volumes and slopes has 3 methods. All are close to zero in every method.", "series_in_PBEsol": {"hydrostatic_pressure": {"volume_change_%": [-1.5, 0.0, 1.5], "pressure_GPa": [2.62, 0.0, -2.42], "defect": {"change_in_formation_energy_meV": [3, 0, -7], "mean_distance_from_Li_to_its_12_nearest_Cu_Å": [2.513, 2.529, 2.545]}}, "biaxial_strain_on_(1 1 1)": {"strain_%": [-2.0, -1.0, 0.0, 1.0, 2.0], "stress_GPa": [-7.39, -3.45, 0.0, 3.0, 5.59], "volume_change_per_unit_strain": 1.28, "defect": {"change_in_formation_energy_meV": [-3, 1, 0, -7, -18], "mean_distance_from_Li_to_its_12_nearest_Cu_Å": [2.502, 2.515, 2.529, 2.542, 2.556]}}, "uniaxial_stress_along_[1 0 0]": {"strain_%": [-1.0, 0.0, 1.0], "stress_GPa": [-0.84, 0.0, 0.92], "volume_change_per_unit_strain": 0.17, "defect": {"change_in_formation_energy_meV": [0, 0, -1], "mean_distance_from_Li_to_its_12_nearest_Cu_Å": [2.527, 2.529, 2.53]}}}, "run_times": ["PBEsol relaxation, in the DFT code (108 atoms): 87 s on 16 vCPUs (AMD EPYC).", "PBEsol relaxation and search for lower states of the perfect supercell, in the DFT code (108 atoms): 97 s on 16 vCPUs (AMD EPYC).", "PBEsol relaxation and search for lower states, in the DFT code (108 atoms): 326 s on 16 vCPUs (AMD EPYC).", "PBEsol relaxations and searches for lower states under strain of the perfect supercell, in the DFT code, 3 runs (108 atoms): 188 to 778 s each on 16 vCPUs (AMD EPYC).", "PBEsol relaxations and searches for lower states under strain, in the DFT code, 3 runs (108 atoms): 461 to 2,292 s each on 16 vCPUs (AMD EPYC).", "r²SCAN relaxation and search for lower states of the perfect supercell, in the DFT code (108 atoms): 186 s on 16 vCPUs (AMD EPYC).", "r²SCAN relaxation and search for lower states, in the DFT code (108 atoms): 293 s on 16 vCPUs (AMD EPYC).", "RPBE relaxation and search for lower states of the perfect supercell, in the DFT code (108 atoms): 114 s on 16 vCPUs (AMD EPYC).", "RPBE relaxation and search for lower states, in the DFT code (108 atoms): 213 s on 16 vCPUs (AMD EPYC)."]}